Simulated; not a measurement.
{"formula": "Sr2AlTiS5", "space_group": "Cmc2_1", "property": "magnetic ground state among collinear orders", "method": {"name": "r²SCAN", "program": "dft", "known_error": "On insulators without a U in our tests, it told rightly whether a magnet has a net moment or is an antiferromagnet in 124 of 135, missed measured ordered moments by 0.4 μB on average, and gave an order to 9 of 22 that really have none. Its competing phases and elements may have used any of our builds. Put on one zero, their energies agreed within 0.13 meV per atom in nine of ten, but about one magnetic run in fifty ended in another state."}, "notes": ["The moments are spins alone, and a site's is that within a sphere whose radius is about 0.4 of its atom's shortest bond."], "caution": "Some of these results are doubtful; see the notes after them.", "values": {"magnetic_order": "antiferromagnetic", "kind_of_order_is_decided_in_this_method": true, "net_moment_μB_per_formula_unit": 0.0, "site_moments_μB": {"Ti": [0.79, -0.79]}, "list_of_orders": [{"order": "the ground state's order (spins opposed in none of the Ti–Ti pairs at 3.86 Å, all at 6.50 Å and none at 8.77 Å)", "energy_meV_per_magnetic_atom": -1.3}, {"order": "spins opposed in none of the Ti–Ti pairs at 3.86 Å, all at 6.50 Å and all at 8.77 Å", "energy_meV_per_magnetic_atom": -1.3}, {"order": "spins opposed in none of the Ti–Ti pairs at 3.86 Å, half at 6.50 Å and none at 8.77 Å", "energy_meV_per_magnetic_atom": -0.7}, {"order": "spins opposed in none of the Ti–Ti pairs at 3.86 Å, half at 6.50 Å and all at 8.77 Å", "energy_meV_per_magnetic_atom": -0.6}, {"order": "parallel spins", "energy_meV_per_magnetic_atom": 0}, {"order": "spins opposed in all of the Ti–Ti pairs at 3.86 Å, half at 6.50 Å and half at 8.77 Å", "energy_meV_per_magnetic_atom": 5.9}]}, "structure": {"cell": {"a": 3.864, "b": 17.115, "c": 12.154}, "sites": [["Sr", "4a", 0, 0.1187, 0], ["Sr", "4a", 0, 0.1325, 0.3742], ["Al", "4a", 0, 0.4366, 0.249], ["Ti", "4a", 0, 0.2134, 0.6607], ["S", "4a", 0, 0.0535, 0.6474], ["S", "4a", 0, 0.2923, 0.0311], ["S", "4a", 0, 0.3104, 0.3056], ["S", "4a", 0, 0.35, 0.6819], ["S", "4a", 0, 0.5003, 0.4059]], "relaxed_in": "r²SCAN", "starting_structure": "a calculated one from the Alexandria database"}, "ground_state": {"method": "r²SCAN", "program": "dft", "energy_above_hull_meV_per_atom": 40}, "notes_on_the_results": {"notes": ["By their coarse meshes of k-points, the list's energies can be several meV off.", "Spins are parallel out to 3.86 Å, and opposed in all of the Ti–Ti pairs at 6.50 Å and in none at 7.73 Å. The spins form alternating (001) layers, 6.1 Å apart.", "This is the lowest state found from eight collinear starts. The list's distances and energies, per Ti, are from rougher runs with fewer k-points, on the structure relaxed from parallel spins. With the full k-points, and relaxed only where that promised a gain, this state lies 1.3 meV per Ti below parallel spins. Relaxing this order promised next to no gain, so its structure is the one to which the parallel start relaxed. The list leaves out further states, from +0.1 up.", "Without a U, the gap in r²SCAN of a compound with moments on an open d shell can be several times too narrow."]}}